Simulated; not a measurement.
{"formula": "NdZnAsO", "space_group": "P4/nmm", "property": "Bader charges", "method": {"name": "r²SCAN, with Bader's analysis of the density", "program": "our DFT code", "known_error": "In our tests on ten compounds of lanthanides with 4f in the core, our DFT code's charge on the lanthanide was 0.03 to 0.08 e higher than VASP's, and no other element's differed by more."}, "notes": ["A Bader charge is not an oxidation state: in a salt it's usually smaller, and in an alloy it also counts how the atoms share the space.", "Our own script averages the atoms' charges, and gives any maximum of the density on a bond between two like atoms of a non-metal or metalloid to those atoms.", "The remaining notes are on the crystal's structure and ground state.", "Nd is calculated as trivalent, with its 4f electrons held in the core, so their moment and levels are left out. Its PAW file is pslibrary's, regenerated with an added f projector that was set by agreement with VASP.", "The gap in r²SCAN is typically 20 to 30% too narrow, by our tests."], "structure": {"origin_choice": 2, "cell": {"a": 4.038, "c": 9.046}, "sites": [["Nd", "2c", 0.25, 0.25, 0.3693], ["Zn", "2a", 0.75, 0.25, 0], ["As", "2c", 0.25, 0.25, 0.8274], ["O", "2b", 0.75, 0.25, 0.5]], "relaxed_in": "r²SCAN", "starting_structure": "a calculated one from the Materials Project"}, "values": {"mean_charges_e": {"Nd": 2.09, "Zn": 0.52, "As": -1.22, "O": -1.39}, "mean_basin_volumes_Å3": {"Nd": 18.0, "Zn": 14.1, "As": 28.4, "O": 13.2}}, "ground_state": {"method": "r²SCAN", "program": "our DFT code", "energy_above_hull_meV_per_atom": 0, "magnetic_order_without_4f_moments": "none"}, "run_times": {"this_property": ["Our DFT code, r²SCAN single point with Bader charges (8 atoms, 256 k-points): 15 s on 4 vCPUs (AMD EPYC)."]}}